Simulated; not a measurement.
{"formula": "BaSrMnSe3", "space_group": "Pnma", "property": "band gap", "method": {"name": "HSE06, without phonons or spin–orbit coupling", "program": "dft", "known_error": "In our tests on eight chalcogenides of divalent manganese, HSE06 missed the measured gap by 0.3 eV on average, and was about 1 eV too narrow in the one oxide."}, "notes": ["Whether the gap is direct is judged in the zone of the magnetic cell, which is twice as large as the crystal's primitive cell and folds its bands.", "Excitations within a partly filled d shell can absorb light far below this gap.", "The remaining notes are on the crystal's structure and ground state.", "r²SCAN+rVV10 can choose the wrong magnetic order, or give one to a crystal that really has none."], "values": {"band_gap_eV": 2.55, "gap_type": "direct", "least_direct_gap_eV": 2.55}, "structure": {"cell": {"a": 8.972, "b": 4.302, "c": 17.705}, "sites": [["Ba", "4c", 0.2396, 0.25, 0.0408], ["Sr", "4c", 0.0774, 0.25, 0.7821], ["Mn", "4c", 0.1286, 0.25, 0.3639], ["Se", "4c", 0.0048, 0.25, 0.6016], ["Se", "4c", 0.1854, 0.25, 0.226], ["Se", "4c", 0.3823, 0.25, 0.4206]], "relaxed_in": "r²SCAN+rVV10", "starting_structure": "a calculated one from the Open Quantum Materials Database"}, "ground_state": {"method": "r²SCAN+rVV10", "program": "dft", "energy_above_hull_meV_per_atom": 12, "band_gap_eV": 1.85, "magnetic_order": "antiferromagnetic"}, "run_times": {"this_property": ["HSE06 single point with band energies (48 atoms, 4 k-points, bands at 1 k-point, spin-polarised): 76 s on 32 vCPUs (AMD EPYC)."]}}